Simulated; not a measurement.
{"formula": "Li2BaSb2", "space_group": "I4/mmm", "property": "effective masses", "method": {"name": "r²SCAN+rVV10 without spin–orbit coupling or phonons, as the bare bands' conductivity masses, averaged over each edge's carriers at 300 K", "program": "The DFT code and BoltzTraP2 26.3.1", "known_error": "Our tests don't cover masses that fail their checks, or that are from a gap under 0.1 eV."}, "caution": "Some of these results are doubtful; see the notes after them.", "values": {"electron_mass_mₑ": null, "hole_mass_mₑ": null}, "structure": {"cell": {"a": 4.795, "c": 11.654}, "sites": [["Li", "4d", 0, 0.5, 0.25], ["Ba", "2a", 0, 0, 0], ["Sb", "4e", 0, 0, 0.3769]], "relaxed_in": "r²SCAN+rVV10", "starting_structure": "a calculated one from the Open Quantum Materials Database"}, "ground_state": {"method": "r²SCAN+rVV10", "program": "dft", "energy_above_hull_meV_per_atom": 0, "magnetic_order": "none"}, "notes_on_the_results": {"notes": ["Carrier masses, by BoltzTraP2 on the DFT code's bands in r²SCAN+rVV10 without spin–orbit coupling, whose gap is 0.08 eV. They are averaged over the carriers in all of a band edge's valleys at 300 K, with one relaxation time. Below, k is in the reciprocal axes of the conventional cell. The figures in these notes are only a guide, and aren't given as values.", "Electrons, whose edge lies at the zone-boundary point k = (0.5, 0.5, 0.5): 0.58 mₑ in the ab plane and 0.24 along c, with a harmonic mean of 0.39. Their density-of-states mass, with all bands and valleys, is 0.65 mₑ. At the edge's own wavevector, the next band lies 4.07 eV higher. Among the states within 0.1 eV of the edge, that vertical distance falls to about 3.34 eV.", "Holes, whose edge lies at a point near k = (0.26, 0, 1): 0.37 mₑ in the ab plane and 0.35 along c, with a harmonic mean of 0.37. Their density-of-states mass, with all bands and valleys, is 1.20 mₑ. At the edge's own wavevector, the next band lies 1.06 eV lower. Among the states within 0.1 eV of the edge, that vertical distance falls to zero.", "With a gap under 0.1 eV the masses are unsure, since a slight error in the levels could close it, or change a light mass greatly.", "The remaining notes are on the crystal's structure and ground state.", "In r²SCAN+rVV10, a gap as narrow as this crystal's is often half the real one, or less."]}, "run_times": {"this_property": ["r²SCAN+rVV10 single point with band energies, 3 runs (5 atoms, 200 k-points): from 8 s (bands at 48 k-points) to 17 s (bands at 207 k-points) on 4 vCPUs (Intel Xeon), summing to 35 s.", "r²SCAN+rVV10 single point with band energies, 4 runs (5 atoms, 200 k-points): from 6 s (bands at 251 k-points) to 12 s (bands at 320 k-points) on 16 vCPUs (Intel Xeon), summing to 32 s.", "BoltzTraP2, band interpolation and Boltzmann transport (5 atoms, 4 bands, 708 irreducible k-points): 21 s on 4 vCPUs (Intel Xeon).", "Together these used 12 vCPU-minutes."]}}